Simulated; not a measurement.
{"formula": "MgVSi2O6", "space_group": "C2/c", "property": "dielectric response", "method": {"name": "r²SCAN+U (U = 1 eV on V) finite displacements for the vibrations and the Born charges, by forces and Berry phases, and HSE06 perturbation theory for the electronic permittivity, at 0 K, in its magnetic order", "program": "dft", "known_error": "In our tests of this method on magnetic insulators in which HSE06 gave a value, most of them with a U, the electronic permittivity was typically 5% from the measured one (12 crystals, whose mean errors reached 10%), and the static one typically 7% (15, many measured at room temperature, whose mean errors reached 21%)."}, "notes": ["Perturbation theory here doesn't take r²SCAN with spin, so the electronic permittivity is HSE06's, on the same structure.", "The indices and the reflectance, at normal incidence, hold well below the gap and above the vibrations, and the polarisability is by Clausius and Mossotti's relation. A single permittivity is a mean over directions, and the single index and the reflectance follow from the mean electronic permittivity. The principal indices are listed lowest first, and the birefringence is their spread.", "Tensors have x along a and y in the plane of a and b, and a Born tensor is that of the atom at its site's listed position, with a row for each direction of the field. An element's sites are numbered in the structure's order.", "The listed frequencies are harmonic, at Γ and transverse, with each degenerate set given once. Stability away from Γ wasn't calculated.", "The remaining notes are on the crystal's structure and ground state.", "In our tests on oxides, the gap in r²SCAN with a U missed measured ones by 0.5 eV on average, and was about as often too wide as too narrow.", "r²SCAN+U can choose the wrong magnetic order, or give one to a crystal that really has none."], "values": {"static_permittivity": 6.21, "electronic_permittivity": 2.9, "ionic_permittivity": 3.31, "refractive_index": 1.7, "principal_refractive_indices": [1.697, 1.7, 1.713], "birefringence": 0.016, "reflectance_below_the_gap": 0.068, "electronic_polarisability_Å3_per_formula_unit": 10.3, "static_permittivity_tensor": [[6.28, 0, -0.17], [0, 6.56, 0], [-0.17, 0, 5.78]], "electronic_permittivity_tensor": [[2.88, 0, -0.01], [0, 2.89, 0], [-0.01, 0, 2.93]], "born_charges_e": [{"site": "Mg", "mean": 2.11, "tensor": [[2.01, 0, 0.14], [0, 2.2, 0], [0.11, 0, 2.14]]}, {"site": "V", "mean": 1.93, "tensor": [[1.8, 0, -0.08], [0, 2.05, 0], [-0.12, 0, 1.94]]}, {"site": "Si", "mean": 3.31, "tensor": [[3.34, -0.27, 0], [-0.22, 3.19, -0.23], [0.03, -0.34, 3.41]]}, {"site": "O1", "mean": -1.75, "tensor": [[-1.68, 0.73, -0.01], [0.69, -2.12, 0.11], [0.01, 0.04, -1.45]]}, {"site": "O2", "mean": -1.73, "tensor": [[-2.03, 0.18, -0.3], [0.13, -1.41, 0.01], [-0.3, 0.06, -1.74]]}, {"site": "O3", "mean": -1.85, "tensor": [[-1.54, 0.5, 0.28], [0.42, -1.77, -0.62], [0.26, -0.61, -2.25]]}], "infrared_active_frequencies_cm-1": [154, 202, 216, 264, 269, 277, 316, 325, 338, 358, 389, 406, 415, 456, 466, 483, 500, 529, 530, 621, 743, 902, 937, 947, 1002, 1049, 1061], "permittivity_that_each_adds": [0.06, 0.27, 0.04, 0.05, 0.27, 0.11, 0.43, 0.06, 0.02, 0.01, 0.01, 0.14, 0.08, 0.1, 0.0, 0.29, 0.6, 0.0, 0.01, 0.08, 0.0, 0.06, 0.18, 0.18, 0.07, 0.08, 0.09], "other_optical_frequencies_cm-1": [115, 137, 154, 170, 193, 206, 249, 262, 269, 296, 318, 318, 341, 365, 379, 420, 460, 465, 497, 503, 550, 558, 656, 726, 893, 936, 993, 1017, 1037, 1042], "highest_polar_longitudinal_frequency_cm-1": 1149}, "structure": {"cell": {"a": 10.124, "b": 8.864, "c": 5.326, "beta": 111.87}, "sites": [["Mg", "4e", 0, 0.237, 0.25], ["V", "4e", 0, 0.5902, 0.25], ["Si", "8f", 0.2056, 0.0898, 0.697], ["O", "8f", 0.1184, 0.2431, 0.6509], ["O", "8f", 0.1226, 0.4018, 0.1743], ["O", "8f", 0.1524, 0.0297, 0.3779]], "relaxed_in": "r²SCAN+U (U = 1 eV on V)", "starting_structure": "a calculated one from the Alexandria database"}, "ground_state": {"method": "r²SCAN+U", "program": "dft", "energy_above_hull_meV_per_atom": 21, "magnetic_order": "antiferromagnetic"}, "notes_on_the_results": {"notes": ["Of the 3.31 that the ions add to the mean permittivity, 0.60 comes from the vibration at 500 cm⁻¹ (kinetic energy 61% O, 21% Mg and 15% Si), 0.43 from that at 316 cm⁻¹ (44% Mg, 27% V and 27% O) and 0.29 from that at 483 cm⁻¹ (79% O and 20% Si). The lowest vibration that adds 0.1 or more is at 202 cm⁻¹ (66% O, 19% V and 10% Si), and adds 0.27. The polar vibrations' mean frequency, weighted by what each adds and taken over inverse squares, is 361 cm⁻¹. That leaves out those under 202 cm⁻¹, which together add only 0.06.", "The lowest optical vibration's kinetic energy is 70% O and 27% Si, and the highest one's 61% O and 39% Si.", "The structure's symmetry forbids piezoelectricity.", "For comparison, the crystal was relaxed again and calculated wholly in PBEsol, with a U of 2.4 eV on V. Its volume there is the same. Its gap on the k-mesh is then 1.86 eV. That gives a mean electronic permittivity of 3.20 and a static one of 6.65, with the lowest vibration at 112 cm⁻¹. That relaxation, and any run in PBEsol with phonons or Berry phases, count in this record's times, but not in its values."]}, "run_times": {"this_property": ["r²SCAN+U finite-difference Γ-point phonons with their ground state (20 atoms, 75 k-points, spin-polarised): 15 min on 16 vCPUs (Intel Xeon).", "r²SCAN+U single point with Berry-phase polarisation, 31 runs (20 atoms, 150 k-points, spin-polarised): 18 to 57 s each on 16 vCPUs, summing to 20 min.", "HSE06 single point (20 atoms, 24 k-points, spin-polarised): 45 s on 16 vCPUs (Intel Xeon).", "HSE06 DFPT permittivity and Born charges with their ground state (20 atoms, 24 k-points, further k-points of its own for the field's response, spin-polarised): 5.7 min on 32 vCPUs (Intel Xeon).", "PBEsol+U single point (20 atoms, 45 k-points, spin-polarised): 22 s on 4 vCPUs (AMD EPYC).", "PBEsol+U single point (20 atoms, 175 k-points, spin-polarised): 20 s on 16 vCPUs (AMD EPYC).", "PBEsol+U relaxation (20 atoms, 45 k-points, spin-polarised, 6 steps): 18 s on 16 vCPUs (AMD EPYC).", "PBEsol+U single point with band energies, 2 runs (20 atoms, 175 k-points, spin-polarised): 23 s (bands at 10 k-points) and 32 s (bands at 79 k-points) on 16 vCPUs (AMD EPYC).", "PBEsol+U DFPT Γ-point phonons, permittivity and Born charges with their ground state (20 atoms, 75 k-points, further k-points of its own for the field's response, spin-polarised): 4.4 min on 16 vCPUs (Intel Xeon).", "Together these used 14 vCPU-hours."]}}